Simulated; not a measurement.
{"formula": "CrTiSnO6", "space_group": "P4_2nm", "property": "magnetic ordering temperature, exchange couplings and magnons", "method": {"name": "r²SCAN+U (U = 1 eV on Cr and 1.4 eV on Ti) fit to collinear orders' energies, with a classical Monte Carlo", "program": "The DFT code and UppASD 6.0.2", "known_error": "On oxides and fluorides with a U it was mostly too low, and came within a quarter of the measured ordering temperature for 7 of 9 in our first test but only 1 of 11 in a second, where it gave 0.1 to 2 times the measured one, and it was far too high for a ferromagnetic iodide."}, "notes": ["These values belong to the calculated collinear order, which may well not be the real one, and another order would have others.", "The couplings are from the energies of collinear orders, with the relaxed crystal held. 14 runs were made, in cells of up to 36 atoms. The k-meshes have 50 to 100 points.", "The Curie–Weiss temperature is much rougher than an ordering temperature, and can have the wrong sign where couplings compete.", "A coupling's neighbours are the number of such pairs that an atom of its first site has, on average.", "With the same couplings, quantum spins S would have mean-field and Curie–Weiss temperatures (S + 1)/S times as large as these classical ones.", "With a U the couplings and magnons may still be too strong. Classical spins order too low, which can hide that in the temperature.", "The values leave out spin–orbit coupling.", "The remaining notes are on the crystal's structure and ground state.", "r²SCAN+U can choose the wrong magnetic order, or give one to a crystal that really has none."], "caution": "The crystal's structure or ground state is in some doubt; see the notes after the results.", "values": {"curie_temperature_K": 7.3, "mean_field_temperature_K": 10, "curie_weiss_temperature_K": 10, "model_keeps_the_order": true, "magnon_bandwidth_meV": 4.7, "spin_wave_stiffness_meV_Å2": 14, "exchange_stiffness_pJ_per_m": 0.11, "mean_spins_with_what_they_induce_μB": {"Cr": 2.0}, "chief_couplings": [{"pair": "Cr–Cr", "distance_Å": 4.58, "neighbours": 4, "J_meV": -0.03}, {"pair": "Cr–Cr", "distance_Å": 5.6, "neighbours": 4, "J_meV": 0.56}, {"pair": "Cr–Cr", "distance_Å": 5.6, "neighbours": 4, "J_meV": 0.03}, {"pair": "Cr–Cr", "distance_Å": 6.48, "neighbours": 2, "J_meV": 0.23}]}, "structure": {"cell": {"a": 4.584, "c": 9.134}, "sites": [["Cr", "2a", 0, 0, 0], ["Ti", "2a", 0, 0, 0.3295], ["Sn", "2a", 0, 0, 0.6675], ["O", "4c", 0.1868, 0.1868, 0.166], ["O", "4c", 0.1991, 0.1991, 0.8433], ["O", "4c", 0.2078, 0.2078, 0.4952]], "relaxed_in": "r²SCAN+U (U = 1 eV on Cr and 1.4 eV on Ti)", "starting_structure": "a calculated one from the Alexandria database"}, "ground_state": {"method": "r²SCAN+U", "program": "dft", "energy_above_hull_meV_per_atom": 67, "magnetic_order": "ferromagnetic", "kind_of_order_is_decided_in_this_method": false}, "notes_on_the_results": {"notes": ["They are fitted to E = −Σ J e·e over pairs of unit vectors, so a positive J favours parallel spins. There are 5 couplings, out to 9.1 Å, which take in those of longer bonds. Of the couplings, 1 is too small to tell from none, and taken as none. The fit has no separate term for 3 bonds within that reach. The fit misses the energies by 0.01 meV per spin, where those energies span 2.3 meV per spin.", "All of one atom's couplings add up to: Cr +2.69 meV.", "In the model this order is stable against every small turn, so no spiral, canting or other order lies lower.", "The magnons are from linear spin-wave theory without anisotropy. Their stiffness is the geometric mean of three principal values that run from 10 to 24 meV Å².", "The remaining notes are on the crystal's structure and ground state.", "The magnetic order is undecided, since the lowest states are too close to rank with confidence.", "The gap depends on the order: in r²SCAN+U and on the same k-points, another state, with opposed spins and no net moment, has a gap that is 0.28 eV wider.", "In our tests on oxides of tetravalent or pentavalent Cr, so narrow a gap in r²SCAN with a U was typically a quarter of HSE06's. So it may be several times too narrow, though the only one that we could set against measurement was too wide."]}, "run_times": {"this_property": ["r²SCAN+U single point, 2 runs (18 atoms, 100 k-points, spin-polarised): 31 to 42 s each on 4 vCPUs (AMD EPYC).", "r²SCAN+U single point, 12 runs (36 atoms, spin-polarised): from 22 s (50 k-points) to 49 s (60 k-points) on 16 vCPUs (AMD EPYC), summing to 7.0 min.", "UppASD, classical Heisenberg Monte Carlo temperature scan with the model's ground state and spin waves (2 spins and 14 couplings per cell, supercells of some thousands of spins): 21 s on 16 vCPUs (AMD EPYC).", "Together these used 2.0 vCPU-hours."]}}